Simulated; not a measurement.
{"formula": "Hf2Co", "space_group": "Pnma", "property": "optical response and colour of a metal", "method": {"name": "r²SCAN", "program": "dft", "known_error": "In our tests on 21 metals, its reflectance near 633 nm missed the measured one by 4 percentage points in the median, but by 19 to 28 in copper, TiN and AuAl₂, and in an earlier test by 38 in VN."}, "notes": ["The spectrum is that of independent particles, without local fields or spin–orbit coupling. The free electrons' damping isn't calculated, but taken as 0.1 eV. The transitions between bands are smeared by 0.1 eV, and their lifetimes, which would smooth peaks and dips, are left out.", "A reflectance is a flat surface's at normal incidence, and the colour is that of its mirror reflection in daylight. They and ε are means over polarisations. The film is free-standing and has that mean ε, and the sunlight is AM1.5G. The sphere is far smaller than the wavelength, and a value for a range is a mean over photon energy. The dip is the lowest clear local minimum from 390 to 750 nm, and its place is only rough.", "The lowest plasmon is taken as the first energy at which ε₁ rises through zero with an ε₂ under 2, or under 5 if that zero is sharp. The strongest peak of energy loss can lie far higher. Over 8 eV ε₁ often grazes zero, so the plasmon can be many eV wide, and another zero could have counted. Its energy hasn't been tested against measurement.", "The remaining notes are on the crystal's structure and ground state.", "r²SCAN puts the magnetic metals Cr, Fe and Co too low in energy beside many of their compounds, so one that has been made can seem unstable, most of all where that element is among its competing phases."], "values": {"unscreened_plasma_energy_of_free_electrons_eV": 3.09, "least_unscreened_plasma_energy_over_polarisations_eV": 2.67, "polarisation_of_plasmon_and_onset": "along a", "lowest_plasmon_eV": 17.06, "interband_onset_eV": null, "reflectance_percent": {"450 nm": 53, "550 nm": 49, "633 nm": 51, "650 nm": 53}, "permittivity_at_633_nm": {"ε1": 5.2, "ε2": 22}, "dip_in_reflectance": {"wavelength_nm": 560, "reflectance_percent": 49}, "interband_ε2": {"0.5 eV": 45, "0.75 eV": 27, "1 eV": 21, "1.25 eV": 23, "1.5 eV": 27, "2 eV": 21, "3 eV": 20, "5 eV": 10}, "colour_CIELAB": {"L*": 76, "a*": 1, "b*": -3, "C*": 3}, "sunlight_absorbed_by_an_opaque_piece_percent": 47, "daylight_through_a_10_nm_film_percent": 21, "width_of_hyperbolic_range_eV": 0.0, "absorption_of_a_small_sphere_in_water_um2_per_um3": {"400 to 700 nm": 10, "700 to 1350 nm": 4.2}, "mean_interband_ε2_from_800_to_2500_nm": 26}, "structure": {"cell": {"a": 6.307, "b": 4.378, "c": 7.779}, "sites": [["Hf", "4c", 0.0123, 0.25, 0.1713], ["Hf", "4c", 0.1476, 0.25, 0.5856], ["Co", "4c", 0.246, 0.25, 0.9138]], "relaxed_in": "r²SCAN", "starting_structure": "a calculated one from the Alexandria database"}, "ground_state": {"method": "r²SCAN", "program": "dft", "energy_above_hull_meV_per_atom": 51, "magnetic_order": "none"}, "notes_on_the_results": {"notes": ["The free electrons' plasma energy is 3.09 eV (3.3 along a, 3.3 along b and 2.7 along c). The plasmon is given for light polarised along a, where the crystal conducts best. That polarisation's ε₁ first rises through zero at 0.79 eV, but with an ε₂ of 30 that is too damped to count as a plasmon. The lowest zero that is sharp, or has little loss, is the plasmon at 17.06 eV.", "Up to 8 eV, the mean ε₂ of the transitions between bands has a local peak of 27 at 1.6 eV. For light polarised along a, the ε₂ of the transitions between bands is already over 1 at 0.3 eV, the lowest energy that is looked at, so no onset is given. A clear window, in which it stays under 1 just above the plasmon, is looked for only where the plasmon lies under 5 eV.", "At 633 nm, depending on the polarisation, it reflects 54% along a, 47% along b and 53% along c, a contrast of 7 points.", "The absorption of a small sphere of it in water has no strong, clear peak between 0.5 and 5 eV, but rises to 52 μm² per μm³ by 5 eV. The sphere's plasmon needs ε₁ near −3.5 and a small ε₂.", "From 3.04 eV to 3.63 eV, ε₁ is negative for one polarisation and positive for another, and that is the widest of several such stretches. But to count as hyperbolic it has to be larger in size than ε₂ in both, and no such range is 0.05 eV wide. Within that stretch it comes nearest at 3.40 eV, where ε is −2.0 + 16i along a, 2.4 + 19i along b and −0.65 + 18i along c."]}, "run_times": {"this_property": ["r²SCAN single point with independent-particle optics (12 atoms, 280 k-points, 140-point k-mesh for the optics, 264 bands, k·p interpolation between the k-points): 8.3 min on 4 vCPUs (Intel Xeon)."]}}